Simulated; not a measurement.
{"step": "Si–H → H in one of that atom's back bonds, in a cell of charge −1", "site": "a dangling bond on Si, backed by three Si (a model of the Pb1 centre)", "place": "1.1 Å into the Si from interface 2, Si(001) under SiO₂", "stack": "SiO₂ on Si(001) (model 2)", "series": ["H that leaves one passivated site, to end in a back bond (at H139, a dangling bond on Si, backed by three Si (a model of the Pb1 centre)) in a stack of SiO₂ on Si(001) (model 2), by the charge", "the step X–H → H in one of that atom's back bonds, in a cell of charge −1 (X is the site's own atom), at the dangling bonds in a stack of SiO₂ on Si(001) (model 2)"], "model": "The clean cell has 257 atoms and is 12.2 × 12.2 Å in the plane. It repeats 18 Å of Si and 12 Å of amorphous SiO₂, with no vacuum. In the plane the Si has r²SCAN's lattice constant (a = 5.444 Å). The film is one small, fully bonded network of about 2.2 g/cm³, which stands in for the glass. The channel's atoms with one, two and three bonds to O number 5, 4 and 3 at interface 1, and 3, 4 and 5 at interface 2. The cell is one of 48 networks that were annealed by switching bonds under a model of springs, with six H atoms on chosen sorts of site. The learned potential PET-MAD relaxed the lowest, and r²SCAN chose among eight for a low energy, a clean gap, a small field in the channel and a usual density. The cell was aged until 47 anneals and pushes with PET-MAD proposed nothing that r²SCAN put 0.01 eV lower. r²SCAN then relaxed its atoms and its period. A real interface has many local structures, and this is only one.", "method": "Plane-wave PAW DFT in our DFT code, with waves that fade out about a cutoff of 510 eV and end at 561, the one k-point (¼, ¼, ¼) and 0.01 eV of Gaussian smearing. A model of springs sketched routes for this step, with its possible partners and the sides from which they meet. PET-MAD and another learned potential followed those, and proposed 5 routes. The meta-GGA r²SCAN took a single point at each one's top, and relaxed the ends of each, with all atoms free in a fixed lattice. It ran a climbing-image nudged elastic band of five inner images on 2 of them, and the one with about the lowest top is given, with a preference for the named bonds and for low ends. The values in the screened hybrid HSE06 and the double range-separated hybrid HISS are single points on r²SCAN's structures. A charge's periodic images are removed by this study's own solution of Komsa and Pasquarello's model for layered dielectrics. A band edge is the bulk's in the same functional, lined up by the potential in its layer. Every functional's start, top and end were solved with a search for lower electronic states. This is one step at one site of one model, and another mechanism can be lower. The energies have no vibrations, tunnelling or temperature.", "known_errors": "Against 10 measured activation energies of H₂'s reaction with dangling bonds and of the H's loss, with zero-point terms, HSE06 was 0.35 eV off on average (16% of their size). That missed our marks, but beat predicting no change between like cases. The others' mean misses were: HISS 0.36 eV (17%), r²SCAN 0.39 eV (18%). At the Si and Ge of a channel, its barriers counted from H₂ in the gas were on average 0.33 eV too low (21%), and its energies to free an H atom 0.48 eV too high (18%). Some of the measured barriers count from H₂ dissolved in the oxide, which could move that first error by 0.1 eV (6%) either way. Those are all in Si, SiGe, SiC or SiO₂, and no other material's, passivant's or step's energy was checked. This stack's HSE06 barrier for holes from Si into amorphous SiO₂, as a mean over its interfaces, is 0.73 eV (16%) under the median of 4 laboratories' measurements. This stack's HSE06 barrier for electrons from the valence edge of Si into amorphous SiO₂, as a mean over its interfaces, is 0.51 eV (12%) under the median of 2 laboratories' measurements. In 162 cases drawn at random, a wider search from another seed found a top over 0.1 eV lower in r²SCAN for 11, by up to 1.05 eV (65% of its barrier). In 124 cases, VASP's r²SCAN barrier on the same structures differed by 0.01 eV on average (0.9%).", "notes": ["In r²SCAN H258 ends on Si6 alone, and not midway in a bond.", "The hybrids' values are single points on r²SCAN's path.", "In HSE06, HISS and r²SCAN the start has an electron in the stack's own bands, or on atoms further from the site. Its energy then may depend on this thin cell, so no barrier or reaction energy uses it.", "In HSE06, HISS and r²SCAN the top has an electron in the stack's own bands, or on atoms further from the site. Its energy then may depend on this thin cell, so no barrier or reaction energy uses it."], "conventions": "The reaction energy is the end's less the start's. Each is this route's own local minimum, with the reactants or the products side by side, and their lowest form can lie well under it. Atoms keep their numbers in the clean stack, but for added ones and the site's own H, which follow those, and z runs across the layers. Each near atom is given in one periodic image, so a bond may cross the cell's edge. An IAO charge is an atom's charge in our DFT code's intrinsic atomic orbitals. This thin cell's gap is wider than the bulk's, so it can hold a carrier on atoms that it would leave in a thick layer.", "bonds_in_r²SCAN": {"broken": ["Si6–Si10", "Si10–H258"], "formed": ["Si6–H258"]}, "eV over the neutral passivated site alone and an electron at the conduction edge of Si": {"end": {"HSE06": 1.8, "HISS": 1.88, "r²SCAN": 1.79}}, "paths": {"r²SCAN": {"distance_along_it_angstrom": [0.0, 0.65, 1.33, 1.99, 2.64, 3.38, 4.11], "uncorrected_energy_eV": [0.0, 0.1, 0.84, 1.85, 1.5, 1.4, 1.34], "lengths_angstrom": {"Si6–Si10": [2.41, 2.39, 2.44, 2.86, 3.26, 3.68, 3.97], "Si6–H258": [3.29, 2.97, 2.31, 1.83, 1.55, 1.48, 1.47], "Si10–H258": [1.47, 1.46, 1.47, 1.54, 1.77, 2.2, 2.51]}}}, "hydrogen's_vibrations_in_r²SCAN": {"moving_atoms_with_all_others_held": ["H258"], "harmonic_modes_per_cm": {"start": [606, 686, 2243], "top": ["400i", 653, 1914], "end": [790, 835, 2186]}, "zero_point_energy_to_add_eV": {"barrier": {"H": -0.06, "D": -0.042}, "reverse_barrier": {"H": -0.077, "D": -0.055}, "reaction_energy": {"H": 0.017, "D": 0.012}}}, "electrons_in_HSE06": {"gap of Si, eV": 1.13, "start": {"iao_charges": {"H258": -0.08, "Si10": 0.03, "Si6": 1.44}, "hirshfeld_spins": {"Si18": 0.01, "Si16": 0.01, "Si35": 0.01, "Si40": 0.01}}, "top": {"iao_charges": {"H258": -0.05, "Si10": -0.11, "Si6": 1.54}, "hirshfeld_spins": {"Si16": 0.02, "Si18": 0.02, "Si35": 0.01, "Si40": 0.01}}, "end": {"iao_charges": {"H258": -0.18, "Si10": -0.26, "Si6": 1.56}, "hirshfeld_spins": {"Si10": 0.44}, "localised orbitals over the valence edge of Si": [{"eV": 0.33, "spin": "down", "filling": 1.0, "largest_shares": {"Si10": 0.38, "Si20": 0.1, "Si11": 0.08}}, {"eV": 1.33, "spin": "up", "filling": 1.0, "largest_shares": {"Si10": 0.39, "H258": 0.06}}]}}, "ends_in_r²SCAN": {"start": [{"atom": "H258", "bonds_angstrom": {"Si10": 1.474}}, {"atom": "Si10", "bonds_angstrom": {"H258": 1.474, "Si11": 2.349, "Si20": 2.351, "Si6": 2.412}, "bond_angles_degrees": [103.2, 105.6, 107.8, 111.9, 113.3, 114.9]}, {"atom": "Si6", "bonds_angstrom": {"O138": 1.619, "O137": 1.628, "O227": 1.641, "Si10": 2.412}, "bond_angles_degrees": [100.4, 105.9, 110.1, 112.3, 112.6, 114.6]}], "end": [{"atom": "H258", "bonds_angstrom": {"Si6": 1.47}}, {"atom": "Si10", "bonds_angstrom": {"Si20": 2.319, "Si11": 2.345}, "bond_angles_degrees": [99.1]}, {"atom": "Si6", "bonds_angstrom": {"H258": 1.47, "O138": 1.613, "O137": 1.618, "O227": 1.619}, "bond_angles_degrees": [102.6, 106.4, 109.6, 110.3, 112.4, 115.7]}]}, "near_atoms_in_r²SCAN_angstrom": {"start": {"H258": [1.38, 0.58, 0.21], "Si10": [0.43, 0.16, 1.25], "Si6": [-1.67, -0.64, 0.37], "O227": [-1.66, -0.95, -1.24], "O178": [-0.81, 2.25, -1.01], "O217": [1.21, 0.97, -2.28], "O185": [2.28, -1.26, -1.04], "O137": [-2.88, 0.35, 0.81], "O138": [-2.14, -2.02, 1.08], "Si125": [0.31, 2.34, -2.2], "Si174": [2.46, -0.1, -2.18], "Si11": [1.33, -1.52, 2.62], "Si20": [0.26, 2.07, 2.62], "Si149": [2.67, -2.75, -0.46], "Si156": [-2.53, -1.51, -2.49], "Si175": [1.47, -3.49, 1.38], "Si16": [-3.41, 1.25, 2.1], "O193": [3.79, 0.77, -1.84], "Si18": [-2.0, -3.0, 2.39], "Si27": [-1.7, 1.6, 3.78], "Si29": [-0.46, -2.13, 3.97], "O223": [-3.51, -2.72, -2.01], "Si22": [3.24, -0.91, 3.86], "O212": [4.43, 1.51, 2.03], "Si21": [2.08, 2.63, 3.98]}, "top, those over 0.1 Å from the start": {"H258": [0.0, 0.0, 0.0], "Si10": [0.89, 0.29, 1.23], "O137": [-2.77, 0.41, 0.82]}, "end, those over 0.1 Å from the start": {"H258": [-0.61, -0.46, 0.67], "Si10": [1.61, 0.54, 1.29], "Si6": [-1.98, -0.84, 0.3], "O227": [-1.96, -1.08, -1.3], "O137": [-3.04, 0.26, 0.84], "O138": [-2.46, -2.19, 1.04], "Si11": [1.38, -1.39, 2.6], "Si20": [0.43, 2.03, 2.62], "Si156": [-2.7, -1.63, -2.62], "Si27": [-1.6, 1.58, 3.72], "Si29": [-0.43, -2.06, 3.9], "O223": [-3.7, -2.85, -2.23], "O212": [4.64, 1.6, 2.08], "Si21": [2.15, 2.7, 4.02]}}, "other_routes_in_r²SCAN": ["Its end relaxed to the start's bonds, or most of the way.", "Its end relaxed to the start's bonds, or most of the way.", "It came to the given one's energies again."], "run_times": ["r²SCAN relaxation in our DFT code (257 atoms): 65 s on 16 vCPUs (AMD EPYC).", "r²SCAN single point with a search for lower states in our DFT code, 3 runs (257 atoms): 113 to 652 s each on 16 vCPUs (AMD EPYC, Intel Xeon).", "sketches of the reaction's routes from a model of springs: 4 s on 2 vCPUs (AMD EPYC).", "searches for saddles and their ends with a learned potential, and not DFT (257 atoms): 15 s on one shared H100.", "r²SCAN single point in our DFT code, 5 runs (257 atoms): 139 to 227 s each on 16 vCPUs (AMD EPYC 9755, Intel Xeon).", "r²SCAN relaxation of a reaction's end in our DFT code, 9 runs (257 atoms): 158 to 973 s each on 16 vCPUs (AMD EPYC, AMD EPYC 9755, Intel Xeon).", "search of the reaction's routes with the learned potential PET-MAD (257 atoms): 1,050 s on 16 vCPUs (Intel Xeon).", "r²SCAN elastic band in our DFT code, 2 runs (257 atoms): 2,831 to 3,326 s each on 32 vCPUs (AMD EPYC 9755).", "r²SCAN single point with a search for lower states in our DFT code (257 atoms): 14 s on one H100.", "HSE06 single point with a search for lower states in our DFT code, 4 runs (257 atoms): 34 to 38 s each on one H100.", "HISS single point with a search for lower states in our DFT code, 4 runs (257 atoms): 48 to 50 s each on one H100.", "r²SCAN displacements of hydrogen in our DFT code, 3 runs (257 atoms): 340 to 941 s each on 16 vCPUs (AMD EPYC, AMD EPYC 9R45, Intel Xeon)."]}